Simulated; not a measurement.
{"formula": "Ba4PtAg", "space_group": "C2/c", "property": "magnetic ground state among collinear orders", "method": {"name": "r²SCAN+rVV10", "program": "dft", "known_error": "On metals with no moment on V to Ni or in an f shell in our tests, it told rightly whether a magnet has a net moment or is an antiferromagnet in 4 of 7, gave moments to 7 of 18 that have no magnetic order, and made weak magnets' moments several times too large. Its competing phases and elements may have used any of our builds. Put on one zero, their energies agreed within 0.13 meV per atom in nine of ten, but about one magnetic run in fifty ended in another state."}, "notes": ["The values with spin–orbit coupling rest on a further run, with no atom moved and the spins started along c. All the others leave it out.", "The polarisation is averaged over about 0.1 eV."], "caution": "Some of these results are doubtful; see the notes after them.", "values": {"magnetic_order": "ferromagnetic", "kind_of_order_is_decided_in_this_method": false, "net_moment_μB_per_formula_unit": 0.41, "magnetisation_T": 0.017, "spin_polarisation_at_fermi_level_percent": 5, "with_spin_orbit": {"net_spin_moment_μB_per_formula_unit": 0.33}, "without_it_on_the_same_k_points": {"net_spin_moment_μB_per_formula_unit": 0.3}, "list_of_orders": [{"order": "parallel spins", "energy_meV_per_magnetic_atom": 0}, {"order": "no moments", "energy_meV_per_magnetic_atom": 8.2}]}, "structure": {"cell": {"a": 9.459, "b": 18.255, "c": 7.968, "beta": 125.57}, "sites": [["Ba", "8f", 0.2314, 0.1852, 0.2436], ["Ba", "8f", 0.2315, 0.0537, 0.7319], ["Pt", "4e", 0, 0.0688, 0.25], ["Ag", "4e", 0, 0.5711, 0.25]], "relaxed_in": "r²SCAN+rVV10", "starting_structure": "a calculated one from the Alexandria database"}, "ground_state": {"method": "r²SCAN+rVV10", "program": "dft", "energy_above_hull_meV_per_atom": 65}, "notes_on_the_results": {"notes": ["By their coarse meshes of k-points, the list's energies can be several meV off.", "The magnetic order is undecided, since no order with opposed spins was tried. The values are for parallel spins. The moment lies between the atoms. DFT often gives a metal weak moments that the real one lacks, so this one's may not be real.", "This is the lowest state found from two collinear starts. The list's distances and energies, per Pt, are from rougher runs with fewer k-points, on the structure relaxed from parallel spins. With the two compared states relaxed and with the full k-points, the best other state lies 9.2 meV per Pt higher. Most of the moment lies outside the spheres of the atoms that count as magnetic, so these energies aren't couplings between those atoms' spins.", "Its states at the Fermi level have no value with spin–orbit coupling, since the ground state and the further runs with it and without it don't all have the same net moment, which may or may not be the coupling's doing."]}}